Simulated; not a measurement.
{"formula": "Hf6As2S", "space_group": "C2/m", "property": "Bader charges", "method": {"name": "r²SCAN, with Bader's analysis of the density", "program": "our DFT code", "known_error": "In our tests on over 100 crystals, our DFT code's and VASP's mean charges of an element differed by 0.01 e in the median, and by about 0.3 e at most, in perchlorates, where our DFT code's match a calculation with all the electrons."}, "notes": ["Sites are numbered by element in the order of the structure's list, and are given only where an element's atoms differ by 0.05 e or more.", "A Bader charge is not an oxidation state: in a salt it's usually smaller, and in an alloy it also counts how the atoms share the space.", "Our own script averages the atoms' charges, and gives any maximum of the density on a bond between two like atoms of a non-metal or metalloid to those atoms.", "Electrons between the atoms, as in an electride, count as an atom's unless the density has a maximum there.", "The values leave out spin–orbit coupling."], "values": {"mean_charges_e": {"Hf": 0.9, "As": -1.82, "S": -1.73}, "charges_of_unlike_sites_e": {"Hf1": 0.89, "Hf2": 1.22, "Hf3": 0.57}, "mean_basin_volumes_Å3": {"Hf": 17.8, "As": 23.3, "S": 19.6}}, "structure": {"cell": {"a": 11.488, "b": 3.555, "c": 8.485, "beta": 90.49}, "sites": [["Hf", "4i", 0.0556, 0, 0.7154], ["Hf", "4i", 0.3526, 0, 0.9422], ["Hf", "4i", 0.358, 0, 0.5618], ["As", "4i", 0.2619, 0, 0.2526], ["S", "2a", 0, 0, 0]], "relaxed_in": "r²SCAN", "starting_structure": "a calculated one from the Alexandria database"}, "ground_state": {"method": "r²SCAN", "program": "our DFT code", "energy_above_hull_meV_per_atom": 66, "magnetic_order": "none"}, "run_times": {"this_property": ["Our DFT code, r²SCAN single point with Bader charges (9 atoms, 576 k-points): 24 s on 16 vCPUs (AMD EPYC)."]}}